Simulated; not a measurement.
{"formula": "Na4Ga3Ge3O12Cl", "space_group": "P-43n", "property": "lattice thermal conductivity", "of": {"temperature_K": 600}, "method": {"name": "the phonons' Boltzmann equation with three-phonon, four-phonon and isotope scattering, and wave-like tunnelling between branches, on forces from r²SCAN", "program": "The DFT code, phono3py 4.13 and FourPhonon 1.3, with our own scripts for the force constants", "known_error": "In our test of r²SCAN near 300 K on 7 crystals with such strongly damped phonons, it was typically a factor of 1.4 from the measured value, and mostly too low."}, "notes": ["The crystal is taken as perfectly ordered, and any mixing of its elements on one kind of site, as in a solid solution, would usually lower the conductivity, and greatly if their masses differ widely.", "The conductivity is a mean over directions, for the perfect lattice as it is at 0 K, whether or not that survives to this temperature.", "The force constants were fitted to the forces in 32 randomly displaced supercells, with Born charges found by perturbation theory with r²SCAN.", "The strongest bonds set the cubic forces' share, which says little of a loosely held atom.", "The carriers' medians are weighted by the heat that each mode carries, and that of the free path needn't be the product of the other two. These medians follow whichever modes still carry the heat, so more scattering can raise them.", "Branches are counted from the lowest at each wavevector.", "The phonons' mesh has 125 wavevectors, and a listed mode's share of the heat is that of all its equivalent wavevectors together. The modes nearest Γ also stand for the longer waves that the mesh misses, so their shares, and those of the lowest frequencies, depend on the mesh. The four-phonon rates are sampled at random, so the lifetime and share of a mode that is scattered mostly that way can be far off.", "Tunnelling between branches is in the conductivity, and is left out of the shares of the heat and of the medians.", "Wavevectors q are in the reciprocal axes of the conventional cell.", "The remaining notes are on the crystal's structure and ground state.", "The gap in r²SCAN is typically 20 to 30% too narrow, by our tests."], "caution": "Some of these results are doubtful; see the notes after them.", "values": {"conductivity_W_per_m_K": 2.0, "isotopically_pure_conductivity_W_per_m_K": 2.0, "conductivity_in_100_nm_grains_W_per_m_K": 1.6, "frequency_below_which_heat_is_carried_in_100_nm_grains_cm-1": {"50%": 43, "90%": 124}, "percent_of_heat_by_the_lowest_three_branches_in_100_nm_grains": 69, "lattice_thermal_diffusivity_mm2_per_s": 0.88, "isochoric_heat_capacity_MJ_per_m3_K": 2.31, "heat_carriers": {"median_free_path_nm": 25, "median_speed_km_per_s": 2.3, "median_lifetime_ps": 9.0, "percent_of_heat_capacity_that_carries_half_the_heat": 0.59}, "frequency_below_which_heat_is_carried_cm-1": {"50%": 39, "90%": 96}, "percent_of_heat_by_frequency_cm-1": {"0 to 20": 17, "20 to 40": 39, "40 to 60": 26, "60 to 80": 7, "80 to 100": 2, "100 to 120": 2, "120 to 140": 2, "140 to 160": 1, "over 160": 4}, "percent_of_heat_by_branch": {"1": 31, "2": 29, "3": 16, "4": 6, "5": 3, "6": 1, "7 to 138": 14}, "modes_that_carry_the_most_heat": [{"branch": 2, "at": "q = (1/5, 1/5, 0)", "equivalent_wavevectors": 12, "frequency_cm-1": 29, "speed_km_per_s": 2.6, "lifetime_ps": 24, "percent_of_heat": 9.0}, {"branch": 2, "at": "q = (1/5, 0, 0)", "equivalent_wavevectors": 6, "frequency_cm-1": 20, "speed_km_per_s": 2.7, "lifetime_ps": 34, "percent_of_heat": 8.3}, {"branch": 1, "at": "q = (1/5, 0, 0)", "equivalent_wavevectors": 6, "frequency_cm-1": 20, "speed_km_per_s": 2.7, "lifetime_ps": 34, "percent_of_heat": 8.3}, {"branch": 1, "at": "q = (1/5, 1/5, 0)", "equivalent_wavevectors": 12, "frequency_cm-1": 22, "speed_km_per_s": 2.1, "lifetime_ps": 27, "percent_of_heat": 6.4}, {"branch": 3, "at": "q = (1/5, 0, 0)", "equivalent_wavevectors": 6, "frequency_cm-1": 35, "speed_km_per_s": 4.6, "lifetime_ps": 8.7, "percent_of_heat": 6.0}, {"branch": 1, "at": "q = (2/5, 1/5, 0)", "equivalent_wavevectors": 24, "frequency_cm-1": 37, "speed_km_per_s": 2.4, "lifetime_ps": 12, "percent_of_heat": 5.9}, {"branch": 3, "at": "q = (1/5, 1/5, 0)", "equivalent_wavevectors": 12, "frequency_cm-1": 52, "speed_km_per_s": 4.7, "lifetime_ps": 4.7, "percent_of_heat": 5.7}, {"branch": 2, "at": "q = (2/5, 1/5, 0)", "equivalent_wavevectors": 24, "frequency_cm-1": 43, "speed_km_per_s": 2.1, "lifetime_ps": 9.1, "percent_of_heat": 3.6}], "heat_capacity_weighted_anharmonic_linewidth_percent_of_frequency": 5.2, "cubic_forces_at_classical_thermal_displacements_percent_of_harmonic": 24, "four_phonon_percent_of_heat_carrying_phonons_scattering": 22, "tunnelling_percent_of_conductivity": 26}, "structure": {"cell": {"a": 9.115}, "sites": [["Na", "8e", 0.1694, 0.1694, 0.1694], ["Ga", "6c", 0.25, 0.5, 0], ["Ge", "6d", 0.25, 0, 0.5], ["O", "24i", 0.0826, 0.3618, 0.6454], ["Cl", "2a", 0, 0, 0]], "relaxed_in": "r²SCAN", "starting_structure": "a calculated one from the Materials Cloud three-dimensional crystals database, as copied in the data set Massive Atomic Diversity"}, "ground_state": {"method": "r²SCAN", "program": "dft", "energy_above_hull_meV_per_atom": 0, "magnetic_order": "none"}, "notes_on_the_results": {"notes": ["The conductivity would be 23% higher without four-phonon scattering, and 1% higher in the relaxation-time approximation.", "Our own correction for the longest sound waves, which phono3py's mesh samples poorly, gives 14% of the conductivity.", "The grains' walls are taken to scatter every phonon. The conductivity in grains includes 0.53 W/(m K) of tunnelling, which was calculated again with the walls' scattering added to the modes' widths.", "Tunnelling isn't calculated again for the mean values without four-phonon scattering and with one isotope of each element, but is held at 0.53 W/(m K).", "By the fitted force constants, the lowest optical mode at Γ is 76 cm⁻¹, with 32% of its kinetic energy on Cl, 29% on Na, 17% on O and 15% on Ga; and the lowest mode of the waves that double the cell, at M, is 46 cm⁻¹, with 32% of its kinetic energy on Ga, 31% on Ge, 24% on O and 13% on Na. A mode can be low because its atoms are heavy, so these shares needn't show which atom is held most loosely.", "At 600 K its phonons are strongly damped. Heat then also shifts their frequencies, which is left out, and can change the value by a third or more.", "A separate calculation of its harmonic spectrum, by frozen waves, found no imaginary mode at its own wavevectors."]}, "run_times": {"this_property": ["Drawing of randomly displaced supercells: 3 s on 4 vCPUs (AMD EPYC).", "r²SCAN single point, 36 runs: from 11 s (138 atoms, 1 k-point) to 74 s (230 atoms, 4 k-points) on 16 vCPUs (AMD EPYC), summing to 16 min.", "r²SCAN DFPT permittivity and Born charges with their ground state (46 atoms, 3×3×3 k-mesh, further k-points of its own for the field's response): 28 s on 16 vCPUs (AMD EPYC).", "phono3py and FourPhonon, phonon Boltzmann transport with three-phonon scattering and randomly sampled four-phonon processes, after a fit of force constants to given forces (46 atoms, 125 three-phonon q-points): 4.0 min on 16 vCPUs (AMD EPYC).", "Together these used 5.4 vCPU-hours."]}}